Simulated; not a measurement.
{"material": "YPt2Si2", "space_group": "P4/nmm (129)", "method": "Plane-wave PAW DFT in our DFT code, on a perfect, fully ordered crystal, which may really be disordered, or stable only at another pressure or temperature. The main method, r²SCAN, relaxed it at 0 K within its space group, and searched its primitive cell for a lower electronic or magnetic state. Its Fermi surface is in r²SCAN, PBEsol, LAK (the meta-GGA of Lebeda, Aschebrock and Kümmel), HSE06 and r²SCAN with spin–orbit coupling, all from that structure and any moments, with no further search. Spin–orbit coupling is left out unless it's named. The interpolated bands were cut into sheets at a row of energies, for a thermal mean at 295 K, and Chambers's formula was summed over the electrons' semiclassical orbits on them, without magnetic breakdown. Except in any section on phonons, the scattering isn't calculated. Every state is assumed to have either the same mean free path λ or the same relaxation time, whose size then cancels from the weak-field Hall coefficient. In r²SCAN, PBEsol, LAK and HSE06 the sheets are the program's coarser ones, since the run with the usual ones failed. The Hall tensors for assumed scattering in r²SCAN, PBEsol, LAK and HSE06, at 295 K, and any bands' parts of them, come instead from further runs, in which our own code summed the weak-field limit of Chambers's formula over the sheets' triangles, with no orbits. Those sheets were cut at the usual accuracy, though in PBEsol without the program's optional refinement.", "definitions": "The Hall tensor R is that of E = (R B) × J, and is negative for electrons. Its mean is a third of its trace. The Hall density is 1/|eR|, from that mean, and counts the carriers only for a single round pocket. ρλ is the resistivity times an equal path, and its mean is that of the mean conductivity. The Hall mobility is the size of the mean R over the mean resistivity, so in an anisotropic metal it mixes directions. It's left out where the anisotropy is extreme, or puts it above the mobility for every choice of axes. The ballistic conductance is per area of the named plane. x lies along a, y in the plane of a and b, and z at right angles to both.", "tests": "Our tests, as shares of a Hall tensor's largest component (or of 0.5e-10 m³/C, if that is more), for assumed scattering: in the main method, finer meshes and sheets moved about 4,000 metals' tensors at 0 K by a median 0.3%, about one in 100 by over 10%, and the worst by 56%. Our own sum over the triangles stands in for the orbits where the usual sheets failed, where ρλ differs over tenfold between directions, or where the tensors at 0 and 295 K lie very far apart. In PBEsol, VASP with BoltzTraP2 repeated 131 cells of up to 8 atoms within a median 2.5% for equal paths and 5% for equal times, though a tenth were over about 20% off, and the worst 73%. The finer settings moved the mean transverse magnetoresistance at 100 T nm by a median 0.3% of itself and up to 20%, where it's over 0.001%. HSE06's k-mesh is twice as coarse as the others', and neither it nor the phonons' meshes were tested.", "lab_check": "Our Hall coefficients missed their lab check, which was fixed beforehand for equal paths. In 15 nonmagnetic compounds at room temperature, two of them silicides and none an aluminide, the main method's differed from the measured ones by a median 59%, with one sign wrong, and 5 of 14 elements' signs were wrong too. For equal times the compounds' differed by 57%, with no sign wrong. With the phonons' own scattering they differed by 39%, with no sign wrong, in the 14 that gave a value. Most of the measurements are of films or were read off figures, and three doubtful ones were left out. Other studies of three of our worst misses, which we looked for only afterwards, differ from those used by up to tenfold and lie nearer to ours, so these figures may overstate our errors up to twofold.", "doubts": ["Some of these results are doubtful; see the notes after them."], "with_the_phonons'_scattering": "Its phonons weren't calculated, so its stability is unchecked too.", "Hall_coefficient_at_295_K_for_assumed_scattering_1e-10_m3_C": {"r²SCAN": {"equal_mean_free_paths": {"field along a": 0.674, "field along c": 1.26, "mean": 0.87}, "equal_relaxation_times": {"field along a": 1.55, "field along c": 0.094, "mean": 1.06}}, "PBEsol": {"equal_mean_free_paths": {"field along a": 0.427, "field along c": 1.41, "mean": 0.754}, "equal_relaxation_times": {"field along a": 1.15, "field along c": 0.169, "mean": 0.826}}, "LAK": {"equal_mean_free_paths": {"field along a": 0.628, "field along c": 1.29, "mean": 0.85}, "equal_relaxation_times": {"field along a": 1.46, "field along c": 0.121, "mean": 1.01}}, "HSE06": {"equal_mean_free_paths": {"field along a": 0.928, "field along c": 1.22, "mean": 1.03}, "equal_relaxation_times": {"field along a": 1.72, "field along c": 0.102, "mean": 1.18}}, "r²SCAN with spin–orbit coupling": {"equal_mean_free_paths": {"field along a": -0.579, "field along c": 0.52, "mean": -0.212}, "equal_relaxation_times": {"field along a": 1.32, "field along c": 0.131, "mean": 0.921}}}, "its_mean_for_equal_paths": {"sign": "The methods disagree on its sign.", "range_across_methods_1e-10_m3_C": 1.24, "as_percent_of_their_mean_size": 170.0, "equal_times_give_the_opposite_sign_in": ["r²SCAN with spin–orbit coupling"]}, "from_that_mean": {"r²SCAN": {"sign": "as of holes", "Hall_density_1e22_per_cm3": 7.17, "Hall_density_per_atom": 1.23, "Hall_mobility_for_each_nm_of_path_cm2_V_s": 0.714}, "PBEsol": {"sign": "as of holes", "Hall_density_1e22_per_cm3": 8.28, "Hall_density_per_atom": 1.42, "Hall_mobility_for_each_nm_of_path_cm2_V_s": 0.628}, "LAK": {"sign": "as of holes", "Hall_density_1e22_per_cm3": 7.34, "Hall_density_per_atom": 1.26, "Hall_mobility_for_each_nm_of_path_cm2_V_s": 0.698}, "HSE06": {"sign": "as of holes", "Hall_density_1e22_per_cm3": 6.08, "Hall_density_per_atom": 1.04, "Hall_mobility_for_each_nm_of_path_cm2_V_s": 0.835}}, "by_band_in_r²SCAN_for_equal_paths": {"about": "The bands near the Fermi level, upwards in energy, but for those with next to no part. Two that a screw axis sticks together on a face of the zone count as one.", "bands": [{"percent_of_the_conductivity": 27.6, "part_of_the_mean_Hall_coefficient_1e-10_m3_C": 1.59}, {"percent_of_the_conductivity": 49.2, "part_of_the_mean_Hall_coefficient_1e-10_m3_C": -0.214}, {"percent_of_the_conductivity": 23.2, "part_of_the_mean_Hall_coefficient_1e-10_m3_C": -0.508}]}, "magnetoresistance": {"about": "The rise of the resistivity in a field, in % and to no finer than 0.001, for equal paths. It depends only on the field times the path. A mean is over fields and currents along x, y and z. These values have no lab check.", "transverse_mean": {"r²SCAN": {"100 T nm": 2.6, "1000 T nm": 56.0}, "PBEsol": {"100 T nm": 2.6, "1000 T nm": 56.0}, "LAK": {"100 T nm": 2.7, "1000 T nm": 56.0}, "HSE06": {"100 T nm": 2.5, "1000 T nm": 54.0}, "r²SCAN with spin–orbit coupling": {"100 T nm": 1.9, "1000 T nm": 50.0}}, "longitudinal_mean": {"r²SCAN": {"100 T nm": 1.1, "1000 T nm": 15.0}, "PBEsol": {"100 T nm": 1.0, "1000 T nm": 15.0}, "LAK": {"100 T nm": 1.1, "1000 T nm": 15.0}, "HSE06": {"100 T nm": 1.1, "1000 T nm": 15.0}, "r²SCAN with spin–orbit coupling": {"100 T nm": 0.63, "1000 T nm": 14.0}}, "in_r²SCAN_at_100_T_nm": {"field along x": {"current along x": 0.71, "current along y": 1.3, "current along z": 5.3}, "field along y": {"current along x": 1.3, "current along y": 0.71, "current along z": 5.2}, "field along z": {"current along x": 1.4, "current along y": 1.4, "current along z": 1.9}}}, "Fermi_surface": {"r²SCAN": {"rho_lambda_1e-16_ohm_m2": {"along a": 10.2, "along c": 19.7, "mean": 12.2}, "mean_speed_1e5_m_s": 6.35, "ballistic_conductance_1e15_S_m2": {"(001)": 0.436, "(100)": 0.692, "(110)": 0.679, "(101)": 0.661, "(111)": 0.662}}, "PBEsol": {"rho_lambda_1e-16_ohm_m2": {"along a": 10.2, "along c": 18.8, "mean": 12.0}, "mean_speed_1e5_m_s": 5.91, "ballistic_conductance_1e15_S_m2": {"(001)": 0.45, "(100)": 0.697, "(110)": 0.687, "(101)": 0.668, "(111)": 0.671}}, "LAK": {"rho_lambda_1e-16_ohm_m2": {"along a": 10.2, "along c": 19.6, "mean": 12.2}, "mean_speed_1e5_m_s": 6.44, "ballistic_conductance_1e15_S_m2": {"(001)": 0.437, "(100)": 0.692, "(110)": 0.679, "(101)": 0.662, "(111)": 0.662}}, "HSE06": {"rho_lambda_1e-16_ohm_m2": {"along a": 10.3, "along c": 19.8, "mean": 12.3}, "mean_speed_1e5_m_s": 7.26, "ballistic_conductance_1e15_S_m2": {"(001)": 0.435, "(100)": 0.687, "(110)": 0.675, "(101)": 0.656, "(111)": 0.657}}, "r²SCAN with spin–orbit coupling": {"rho_lambda_1e-16_ohm_m2": {"along a": 11.0, "along c": 27.9, "mean": 13.8}, "mean_speed_1e5_m_s": 5.75, "ballistic_conductance_1e15_S_m2": {"(001)": 0.333, "(100)": 0.629, "(110)": 0.622, "(101)": 0.593, "(111)": 0.604}}}, "at_0_K": {"Hall_coefficient_1e-10_m3_C": {"r²SCAN": {"equal_mean_free_paths": {"field along a": 0.746, "field along c": 1.25, "mean": 0.912}, "equal_relaxation_times": {"field along a": 1.72, "field along c": 0.154, "mean": 1.2}}}, "largest_change_of_a_component_with_finer_meshes_and_sheets_in_r²SCAN": {"equal_mean_free_paths": {"1e-10_m3_C": 0.017, "percent_of_the_largest_component": 1.4}, "equal_relaxation_times": {"1e-10_m3_C": 0.01, "percent_of_the_largest_component": 0.6}}}, "copper_calculated_likewise": {"Hall_coefficient_at_295_K_1e-10_m3_C": {"with_the_phonons'_scattering": {"r²SCAN": -0.399, "PBEsol": -0.389, "RPBE": -0.477}, "equal_mean_free_paths": {"r²SCAN": -0.357, "PBEsol": -0.358, "LAK": -0.35, "HSE06": -0.375}, "equal_relaxation_times": {"r²SCAN": -0.452, "PBEsol": -0.453, "LAK": -0.444, "HSE06": -0.472}}, "transverse_magnetoresistance_at_100_T_nm_percent": {"r²SCAN": 0.027, "PBEsol": 0.027, "LAK": 0.027, "HSE06": 0.028}}, "structure_in_r²SCAN": {"conventional_cell": {"lengths_A": [4.1743, 4.1743, 9.8447], "angles_deg": [90.0, 90.0, 90.0]}, "primitive_vectors_A": [[4.1743, 0.0, 0.0], [0.0, 4.1743, 0.0], [0.0, 0.0, 9.8447]], "fractional_sites": [["Y", 0.5, 0.0, 0.2536], ["Y", 0.0, 0.5, 0.7464], ["Pt", 0.0, 0.0, 0.0], ["Pt", 0.5, 0.5, 0.0], ["Pt", 0.5, 0.0, 0.6242], ["Pt", 0.0, 0.5, 0.3758], ["Si", 0.0, 0.0, 0.5], ["Si", 0.5, 0.5, 0.5], ["Si", 0.5, 0.0, 0.8663], ["Si", 0.0, 0.5, 0.1337]]}, "notes_on_the_results": {"doubts": ["In HSE06 the program warned of a possible lower state, with a gap or unpaired spins, though true metals can get that warning too. None was searched for."]}, "run_times": ["r²SCAN relaxation of the crystal, with a search for lower electronic states, in our DFT code (10 atoms): 236 s on 32 vCPUs (Intel Xeon).", "r²SCAN Fermi sheets at 295 K, with their orbits in a magnetic field, in our DFT code, in which at least one calculation stopped for want of memory: 137 s on 16 vCPUs (Intel Xeon).", "r²SCAN Fermi sheets at 295 K, with their orbits in a magnetic field, in our DFT code (10 atoms): 83 s on 16 vCPUs (Intel Xeon).", "r²SCAN Fermi sheets at 0 K, with their orbits in a magnetic field, in our DFT code, 2 runs (10 atoms): 80 to 132 s each on 16 vCPUs (Intel Xeon).", "PBEsol Fermi sheets at 295 K, with their orbits in a magnetic field, in our DFT code, in which at least one calculation stopped for want of memory: 64 s on 16 vCPUs (Intel Xeon).", "PBEsol Fermi sheets at 295 K, with their orbits in a magnetic field, in our DFT code (10 atoms): 98 s on 16 vCPUs (Intel Xeon).", "LAK Fermi sheets at 295 K, with their orbits in a magnetic field, in our DFT code, in which at least one calculation stopped for want of memory: 46 s on 16 vCPUs (AMD EPYC).", "LAK Fermi sheets at 295 K, with their orbits in a magnetic field, in our DFT code (10 atoms): 74 s on 16 vCPUs (Intel Xeon).", "HSE06 Fermi sheets at 295 K, with their orbits in a magnetic field, in our DFT code, in which at least one calculation stopped for want of memory: 73 s on 16 vCPUs (AMD EPYC).", "HSE06 Fermi sheets at 295 K, with their orbits in a magnetic field, in our DFT code (10 atoms): 79 s on 16 vCPUs (Intel Xeon).", "r²SCAN with spin–orbit coupling Fermi sheets at 295 K, with their orbits in a magnetic field, in our DFT code (10 atoms): 243 s on 16 vCPUs (Intel Xeon).", "r²SCAN Fermi sheets at 295 K, for the sum over their triangles, in our DFT code, 2 runs (10 atoms): 26 to 311 s each on 16 vCPUs (AMD EPYC).", "PBEsol Fermi sheets at 295 K, for the sum over their triangles, in our DFT code (10 atoms): 19 s on 16 vCPUs (AMD EPYC).", "LAK Fermi sheets at 295 K, for the sum over their triangles, in our DFT code, 2 runs (10 atoms): 161 to 200 s each on 16 vCPUs (AMD EPYC, Intel Xeon).", "HSE06 Fermi sheets at 295 K, for the sum over their triangles, in our DFT code, 2 runs (10 atoms): 45 to 462 s each on 16 vCPUs (AMD EPYC, Intel Xeon)."]}